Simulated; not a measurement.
{"formula": "Zr5Co2Au", "space_group": "I4/mcm", "property": "Bader charges", "method": {"name": "r²SCAN, with Bader's analysis of the density", "program": "our DFT code", "known_error": "In our tests on over 100 crystals, our DFT code's and VASP's mean charges of an element differed by 0.01 e in the median, and by about 0.3 e at most, in perchlorates, where our DFT code's match a calculation with all the electrons."}, "notes": ["Sites are numbered by element in the order of the structure's list, and are given only where an element's atoms differ by 0.05 e or more.", "A Bader charge is not an oxidation state: in a salt it's usually smaller, and in an alloy it also counts how the atoms share the space.", "Our own script averages the atoms' charges, and gives any maximum of the density on a bond between two like atoms of a non-metal or metalloid to those atoms.", "Electrons between the atoms, as in an electride, count as an atom's unless the density has a maximum there.", "The values leave out spin–orbit coupling.", "The remaining notes are on the crystal's structure and ground state.", "r²SCAN puts the magnetic metals Cr, Fe and Co too low in energy beside many of their compounds, so one that has been made can seem unstable, most of all where that element is among its competing phases."], "caution": "The crystal's structure or ground state is in some doubt; see the notes after the results.", "values": {"mean_charges_e": {"Zr": 1.21, "Co": -1.89, "Au": -2.25}, "charges_of_unlike_sites_e": {"Zr1": 1.33, "Zr2": 1.18}, "mean_basin_volumes_Å3": {"Zr": 16.3, "Co": 20.6, "Au": 29.2}}, "structure": {"cell": {"a": 7.278, "c": 11.464}, "sites": [["Zr", "4c", 0, 0, 0], ["Zr", "16l", 0.1552, 0.6552, 0.1397], ["Co", "8h", 0.3701, 0.8701, 0], ["Au", "4a", 0, 0, 0.25]], "relaxed_in": "r²SCAN", "starting_structure": "a calculated one from the Alexandria database"}, "ground_state": {"method": "r²SCAN", "program": "our DFT code", "energy_above_hull_meV_per_atom": 68, "magnetic_order": "antiferromagnetic", "kind_of_order_is_decided_in_this_method": false}, "notes_on_the_results": {"notes": ["The remaining notes are on the crystal's structure and ground state.", "The magnetic order is undecided, since the lowest states are too close to rank with confidence. DFT often gives a metal weak moments that the real one lacks, so this one's may not be real."]}, "run_times": {"this_property": ["Our DFT code, r²SCAN single point with Bader charges (32 atoms, 150 k-points, spin-polarised): 1.8 min on 16 vCPUs (AMD EPYC)."]}}